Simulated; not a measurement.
{"formula": "K2Zn3O4", "space_group": "C2/c", "property": "Bader charges", "method": {"name": "r²SCAN, with Bader's analysis of the density", "program": "our DFT code", "known_error": "In our tests on over 100 crystals, our DFT code's and VASP's mean charges of an element differed by 0.01 e in the median, and by about 0.3 e at most, in perchlorates, where our DFT code's match a calculation with all the electrons."}, "notes": ["A Bader charge is not an oxidation state: in a salt it's usually smaller, and in an alloy it also counts how the atoms share the space.", "Our own script averages the atoms' charges, and gives any maximum of the density on a bond between two like atoms of a non-metal or metalloid to those atoms.", "The remaining notes are on the crystal's structure and ground state.", "The gap of an oxide of Zn, Cd, In or tetravalent Sn in r²SCAN is often half the real one."], "structure": {"cell": {"a": 14.745, "b": 6.359, "c": 5.707, "beta": 102.75}, "sites": [["K", "8f", 0.1185, 0.1218, 0.4875], ["Zn", "4e", 0, 0.5188, 0.25], ["Zn", "8f", 0.1914, 0.3829, 0.0853], ["O", "8f", 0.0584, 0.3221, 0.0436], ["O", "8f", 0.2363, 0.376, 0.7833]], "relaxed_in": "r²SCAN", "starting_structure": "a calculated one from the Materials Project"}, "values": {"mean_charges_e": {"K": 0.83, "Zn": 1.22, "O": -1.33}, "mean_basin_volumes_Å3": {"K": 18.8, "Zn": 10.9, "O": 15.0}}, "ground_state": {"method": "r²SCAN", "program": "our DFT code", "energy_above_hull_meV_per_atom": 0, "magnetic_order": "none"}, "run_times": {"this_property": ["Our DFT code, r²SCAN single point with Bader charges (18 atoms, 160 k-points): 12 s on 16 vCPUs (AMD EPYC)."]}}